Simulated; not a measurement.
{"formula": "CsPO2S", "space_group": "P-1", "property": "refractive index and optical absorption", "method": {"name": "r²SCAN+rVV10 by independent particles, moved to HSE06's gap, without excitons, local fields, phonons or spin–orbit coupling", "program": "dft", "known_error": "In our tests on 54 crystals with direct gaps over 1.2 eV, it missed the refractive index measured below the gap by 3% on average, while Abbe numbers were about a quarter too high, and absorption near the edge was often only half the measured."}, "notes": ["The remaining notes are on the crystal's structure and ground state.", "The gap in r²SCAN+rVV10 is typically 20 to 30% too narrow, by our tests."], "values": {"refractive_index_at_long_wavelengths": 1.73, "electronic_permittivity": 2.98, "refractive_index_at_589_nm": 1.75, "refractive_index_at_589_nm_by_polarisation": {"at 20° from a": 1.71, "nearly perpendicular to the ab plane": 1.77, "at 8° from b": 1.78}, "birefringence_at_long_wavelengths": 0.071, "birefringence_at_589_nm": 0.078, "abbe_number": 40, "onset_of_direct_absorption_at_1_per_μm_eV": 5.89, "onset_above_band_gap_eV": 0.33, "onset_of_direct_absorption_at_10_per_μm_eV": 6.24, "direct_absorption_at_589_nm_per_μm": 0, "efficiency_of_an_ideal_solar_cell_0.5_μm_thick_by_direct_absorption_percent": 0.0}, "structure": {"cell": {"a": 7.616, "b": 7.843, "c": 8.548, "alpha": 83.96, "beta": 65.77, "gamma": 76.32}, "sites": [["Cs", "2i", 0.1475, 0.168, 0.129], ["Cs", "2i", 0.3387, 0.6368, 0.3411], ["P", "2i", 0.2129, 0.197, 0.5832], ["P", "2i", 0.4232, 0.9065, 0.7322], ["O", "2i", 0.0845, 0.1873, 0.4945], ["O", "2i", 0.2425, 0.0073, 0.6792], ["O", "2i", 0.4369, 0.2001, 0.4456], ["O", "2i", 0.4799, 0.965, 0.2368], ["S", "2i", 0.1388, 0.3915, 0.7403], ["S", "2i", 0.3218, 0.7359, 0.9126]], "relaxed_in": "r²SCAN+rVV10", "starting_structure": "a calculated one from the Materials Project"}, "ground_state": {"method": "r²SCAN+rVV10", "program": "dft", "energy_above_hull_meV_per_atom": 15, "magnetic_order": "none"}, "notes_on_the_results": {"notes": ["Every transition is moved up by 0.78 eV, which makes the least direct gap 5.56 eV, as in HSE06. That is also its band gap.", "The transition across r²SCAN+rVV10's least direct gap, at Γ, is forbidden or nearly so: its Kane energy 2|p|²/m is under 0.01 eV. The first transition at that point whose mean Kane energy is 1 eV or more lies 0.99 eV higher.", "Direct absorption that is under 1 per μm, but can still matter in a thick piece, begins at the least direct gap of 5.56 eV.", "Some polarisation reaches 1 per μm at 5.70 eV, and at 5.98 eV all of them do, a spread of 0.27 eV. The first polarisation lies along a and the last nearly perpendicular to the ac plane, 88° apart.", "Up to 13 eV, the mean ε₂, smoothed by 0.1 eV, has peaks of 3.0 at 7.3 eV, 3.4 at 8.3 eV and 2.7 at 11.4 eV.", "The onsets share the error of HSE06's gap. In our tests on crystals other than halides to which it gave 4 to 6 eV, HSE06 missed 14 measured band gaps by 0.4 eV on average, nearly always too narrow, and 28 edges of absorption by as much, either way."]}, "run_times": {"this_property": ["HSE06 single point with band energies (20 atoms, 18 k-points, bands at 7 k-points): 33 s on 16 vCPUs (AMD EPYC).", "r²SCAN+rVV10 single point with independent-particle optics, 2 runs (20 atoms, 48 k-points): 24 s (1 k-point for the optics, 49 empty bands) and 3.7 min (85 empty bands, k·p interpolation between the k-points) on 16 vCPUs (AMD EPYC).", "Together these used 75 vCPU-minutes."]}}